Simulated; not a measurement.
{"formula": "RbCuZrSe3", "space_group": "Cmcm", "property": "the gap and the moments in a hybrid functional", "method": {"name": "a hybrid functional, starting from the crystal as relaxed in r²SCAN+rVV10", "program": "dft", "settings": {"hybrid": "r2SCAN0"}, "run_in": "r²SCAN0", "as_run": ["The DFT code calculated the crystal as relaxed in r²SCAN+rVV10, with no atom moved, in r²SCAN0, which has 25% exact exchange at every range, with the rest of exchange and correlation from r²SCAN."], "in_general": "Bands and any moments are made self-consistent in the hybrid from the ground state's magnetic order, with atoms held and without spin–orbit coupling. The less a crystal screens, the more exact exchange it needs. In our tests against 125 nonmagnetic solids' measured gaps, HSE06 was mostly nearer where PBE0 gave under 5 eV, which averaged 0.5 too wide. PBE0 was nearer above. Beyond 6.5 eV both fell short. The DFT code gives the levels and the moments, and our own scripts find the band edges among them."}, "notes": ["The DFT code calculated the crystal as relaxed in r²SCAN+rVV10, with no atom moved, in r²SCAN0, which has 25% exact exchange at every range, with the rest of exchange and correlation from r²SCAN."], "values": {"band_gap_by_r²SCAN0_in_eV": 1.85}, "structure": {"cell": {"a": 3.891, "b": 15.067, "c": 10.187}, "sites": [["Rb", "4c", 0, 0.2543, 0.25], ["Cu", "4c", 0, 0.5346, 0.25], ["Zr", "4a", 0, 0, 0], ["Se", "4c", 0, 0.9374, 0.25], ["Se", "8f", 0, 0.3791, 0.5518]], "relaxed_in": "r²SCAN+rVV10", "starting_structure": "a calculated one from the Alexandria database"}, "notes_on_the_results": {"notes": ["Band gap (r²SCAN0): 1.85 eV, direct, at Γ. r²SCAN+rVV10's own gap is 0.48 eV, and direct."]}, "run_times": {"this_calculation": ["r²SCAN0 single point (12 atoms, 81 k-points): 52 s on 16 vCPUs (AMD EPYC).", "r²SCAN0 single point with band energies (12 atoms, 81 k-points, bands at 5 k-points): 52 s on 16 vCPUs (AMD EPYC).", "Together these used 28 vCPU-minutes."]}}